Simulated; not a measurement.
{"property": "core-level binding energies and their shifts (XPS)", "surface": "Si(100)-(2×1), with one OH and one H on each dimer, and every OH on the same side of the row", "species": "AlMe3 (trimethylaluminium), after a reaction on the surface. It is split into C2H7AlO (with OH from the slab, bonded to the surface's O) and CH3 (bonded to the surface's Si). Within the adsorbate 1 Al–C bond opened. Within the slab 1 Si–O bond opened.", "structure_from": "r²SCAN+rVV10 in our DFT code relaxed it, after a search with a learned potential. That search was for the whole adsorbate and met this product on the way, so other products may lie lower, and the barrier to it wasn't calculated. In that functional it lies at -1.91 eV from the clean slab and the free adsorbate.", "series": ["Core levels of the products of the adsorption of the methylaluminium chlorides on Si(100)-(2×1), with one OH and one H on each dimer, and every OH on the same side of the row, changing the number of Cl", "Core levels of the products of the adsorption of compounds of Al on Si(100)-(2×1), with one OH and one H on each dimer, and every OH on the same side of the row, changing the ligands", "Core levels of the products of the adsorption of the compounds MMe3 on Si(100)-(2×1), with one OH and one H on each dimer, and every OH on the same side of the row, changing the central atom M", "Core levels of the products of the adsorption of AlMe3 on the hydroxylated (100) faces of Si and Ge, changing the share of Ge", "Core levels of the products of the adsorption of AlMe3 on Si(100), changing how the surface is ended"], "slab": "The slab was cut from the bulk crystal, with 7 atomic layers and an H-capped back. The lowest 2 layers and their H are held. The best arrangements from annealing with the learned potential PET-MAD-S were at most 0.01 eV lower in DFT. Here its cell has 56 Si, 33 H, 4 O, Al and 3 C in all, on 1.18 nm², which makes 0.85 of the added species per nm². The clean face is metastable, as a rearranged form of a slab of 84 atoms lies about 0.8 eV lower in r²SCAN+rVV10.", "definition": "A binding energy is the energy that takes one electron out of that atom's core shell, with the other electrons relaxed and the nuclei held, as in the main line of an X-ray photoelectron spectrum (XPS). It counts from the clean face's vacuum level, with the substrate's own lines held where they are on the clean face, as spectra are aligned in practice. A measured spectrum counts from the sample's Fermi level, and so lies several eV lower, so it's the distances between the lines here, the substrate's included, that compare with one. A shift is this line less the other, so that a positive one is a higher binding energy. Its initial-state part is the change in the depth of the shell's Kohn–Sham level without a hole, and its final-state part is the rest, which is negative where the hole is better screened. Satellites, multiplets and vibrations are left out.", "method": "Plane-wave PAW DFT in VASP 6.6.1, in r²SCAN, HSE06 and PBEsol, all on that one structure, with a cutoff of 450 eV, real-space projectors, Gaussian smearing of 0.05 eV, a shifted 2×2 mesh, and the Coulomb kernel cut off across the vacuum. The PAW files are Si_GW, H, O, Al_GW and C. Each energy is the difference of two self-consistent total energies, with and without the hole (ΔSCF). The hole is spherical and has no spin, and the rest of the core is frozen. The runs have no spin. The electron leaves the slab. Our own classical correction turns the thin slab, with a hole in every cell, into a thick solid with one hole. It treats the hole as a charge in a layered dielectric (after Komsa and Pasquarello, Phys. Rev. Lett. 110, 095505, 2013), whose permittivity is the slab's own answer to a field in r²SCAN. With a hole the bands' fillings are held, with few or no empty bands, so VASP's warnings of too few bands and of their order are expected. The energy is minimised until a step gains under 3 meV, or for at most 16 steps (twice, if those still gain over 30), in PBEsol from the ground state's orbitals, and then in each other functional from the last one's. That aims at the state which grows out of the ground state, though where the hole pulls an empty level down, electrons can drift into it. HSE06 took one point of that mesh, plus r²SCAN's change from there to the whole mesh. Charges are Bader's, from critic2, and count the hole's own. They're only a rough guide to a shift, since a hole makes its atom's basin swell, and the border between two atoms of one element moves easily. So a species' gain of Bader electrons overstates what the hole draws from the slab, most of all where its atom is bonded to the surface. A bond here is a distance within about 0.4 Å of the sum of two covalent radii. For H that is 0.3 Å, so a line's fragment may be named without an H that bridges to the surface.", "scale": "The calculation gives only differences, so each functional is made to match one measured line of each element, which no shift depends on: Al 2p3/2 at 72.7 eV from the Fermi level in aluminium (as given by Preobrajenski et al., 2021), with HSE06 made to match r²SCAN on AlCl3 gas instead; C 1s at 290.84 eV in CH4 gas (as given by Wang and Chong, 2025); Si 2p3/2 at 107.1 eV in SiH4 gas (our estimate from the 107.3 eV that Ozaki et al., 2016 give for Si 2p, which we take for the doublet's centre); O 1s at 539.9 eV in H2O gas (as given by Ozaki et al., 2016). ", "known_errors": "Our lab check was on bare and ended faces of Si, Ge, diamond and SiC, small organic molecules on Si and Ge, and bare III–V faces. r²SCAN missed 31 measured shifts between two lines of one element in one sample by 0.12 eV on average, or 25% of their mean size (HSE06 by 0.12 eV and PBEsol by 0.14 eV), and by 0.6 at most, and had the right sign in 24 of the 25 of 0.2 eV or more. It missed 6 distances between lines of unlike elements by 0.17 eV on average, or 0.06% (HSE06 by 0.16 eV and PBEsol by 0.24 eV), and by 0.3 at most. In a change of those from one species or surface to another it missed by 0.23 eV, or 25% of the changes' mean size. That met our own marks. It had no case like this one, with such a species on this sort of substrate, so these values' errors may be larger. The scale of Al is set in a metallic crystal, and carries over to other materials less well. On such scales r²SCAN's binding energies of gases were off from measurements by -0.1 to +0.1 eV for Sn, -1.2 to -0.3 eV for Ti, -1.1 to -0.3 eV for Cr, +0.3 to +0.4 eV for Fe and +0.2 to +0.9 eV for Co (at most 0.3%), and no other element was tested. A distance between such a line and another element's has that error too, and shifts between like compounds should be surer. On the molecules by which we chose the PAW files, r²SCAN's shifts differed on average from those of all-electron PySCF, whose whole core relaxes, by 0.15 eV for Al (6%; 6 molecules; 0.09 eV in the final-state part alone), 0.05 eV for C (1%; 10 molecules; 0.03 eV in the final-state part alone), 0.18 eV for Si (7%; 6 molecules; 0.11 eV in the final-state part alone) and 0.03 eV for O (2%; 8 molecules; 0.05 eV in the final-state part alone). In tests on a few insulators and semiconductors, a line moved by 0.03 eV on average and 0.16 at most with the holes twice as far apart, at the same coverage (21 holes, in PBEsol); by 0.03 eV on average and 0.10 at most with a thicker slab (9 holes, in PBEsol); by 0.01 eV on average and 0.08 at most with a finer k-mesh (15 holes, in PBEsol); by 0.03 eV on average and 0.13 at most with a cutoff of 600 eV and exact projectors (9 holes, in r²SCAN). No shift of a surface species from a free molecule was checked against measurements, and such a one also has the error of the face's vacuum level. The lines are for this coverage, and include the field of the species in the other cells. In three PBEsol tests outside metals, a quarter of the coverage moved a line by 0.14 to 0.37 eV, or 14 to 27% of the species' change to the vacuum level. A line also depends on its structure: bonds 0.02 Å shorter moved one molecule's Hf 4f by 0.22 eV.", "substrate": {"about": "Its own lines are of a hole on one atom near the clean slab's middle, which is only 6 Å under its outermost atoms, moved by their initial-state shifts to the mean of that element's atoms there.", "binding_energy_eV": {"Si 2p3/2": {"r²SCAN": 103.57, "HSE06": 103.68, "PBEsol": 103.71}}, "standard_deviation_of_those_atoms'_levels_in_r²SCAN_eV": {"Si": 0.15}, "electronic_permittivity_in_the_slab's_middle_in_r²SCAN": 11.2, "change_of_the_vacuum_level_from_the_clean_face's_in_r²SCAN_eV": 0.17}, "lines": [{"line": "Al 2p3/2", "atom": "Al1", "which_is": "Al in C2H6Al, bonded to 2 C, and to 2 O of the surface", "atoms_like_it_with_itself": 1, "bond_lengths_ang": {"C": [1.96, 1.97], "surface O": [1.75, 1.93]}, "height_over_the_clean_face's_outermost_heavy_atom_ang": 0.9, "binding_energy_eV": {"r²SCAN": 77.6, "HSE06": 77.54, "PBEsol": 77.47}, "shifts": [{"from": "free AlMe3's Al bonded to 3 C", "eV": {"r²SCAN": -1.74, "HSE06": -1.76, "PBEsol": -1.85}, "initial-state_part_in_r²SCAN_eV": -0.29, "final-state_part_in_r²SCAN_eV": -1.45}], "in_r²SCAN": {"bader_charge_without_and_with_the_hole_e": [2.37, 2.58], "species'_gain_of_bader_electrons_with_the_hole": 0.27, "correction_for_the_hole's_images_already_included_eV": 2.99}}, {"line": "C 1s", "atom": "C2", "which_is": "C in CH3, bonded to 3 H, and to Si of the surface", "atoms_like_it_with_itself": 1, "bond_lengths_ang": {"H": [1.09, 1.09, 1.09], "surface Si": [1.88]}, "height_over_the_clean_face's_outermost_heavy_atom_ang": 0.3, "binding_energy_eV": {"r²SCAN": 288.35, "HSE06": 288.39, "PBEsol": 288.37}, "shifts": [{"from": "free AlMe3's C bonded to 3 H and Al", "eV": {"r²SCAN": -1.1, "HSE06": -1.09, "PBEsol": -1.18}, "initial-state_part_in_r²SCAN_eV": 0.84, "final-state_part_in_r²SCAN_eV": -1.94}], "in_r²SCAN": {"bader_charge_without_and_with_the_hole_e": [-0.65, -1.37], "species'_gain_of_bader_electrons_with_the_hole": 0.27, "correction_for_the_hole's_images_already_included_eV": 2.74}}, {"line": "C 1s", "atom": "C3", "which_is": "C in C2H6Al, bonded to 3 H and Al", "atoms_like_it_with_itself": 2, "bond_lengths_ang": {"H": [1.09, 1.1, 1.1], "Al": [1.96]}, "height_over_the_clean_face's_outermost_heavy_atom_ang": 2.7, "binding_energy_eV": {"r²SCAN": 288.0, "HSE06": 288.05, "PBEsol": 288.08}, "shifts": [{"from": "free AlMe3's C bonded to 3 H and Al", "eV": {"r²SCAN": -1.45, "HSE06": -1.43, "PBEsol": -1.47}, "initial-state_part_in_r²SCAN_eV": -0.35, "final-state_part_in_r²SCAN_eV": -1.1}], "in_r²SCAN": {"bader_charge_without_and_with_the_hole_e": [-0.6, -1.34], "species'_gain_of_bader_electrons_with_the_hole": 0.14, "range_of_the_like_atoms'_initial-state_shifts_from_this_one_eV": [0.0, 0.3], "correction_for_the_hole's_images_already_included_eV": 3.35}}, {"line": "Si 2p3/2", "atom": "Si4", "which_is": "surface Si bonded to 3 Si, and to C of the species", "atoms_like_it_with_itself": 1, "bond_lengths_ang": {"Si": [2.36, 2.36, 2.41], "species C": [1.88]}, "height_over_the_clean_face's_outermost_heavy_atom_ang": -1.5, "binding_energy_eV": {"r²SCAN": 103.87, "HSE06": 103.97, "PBEsol": 103.98}, "shifts": [{"from": "the substrate's own line", "eV": {"r²SCAN": 0.3, "HSE06": 0.29, "PBEsol": 0.27}, "initial-state_part_in_r²SCAN_eV": 0.05, "final-state_part_in_r²SCAN_eV": 0.25}], "in_r²SCAN": {"bader_charge_without_and_with_the_hole_e": [0.86, -0.67], "correction_for_the_hole's_images_already_included_eV": 2.46}}, {"line": "O 1s", "atom": "O5", "which_is": "surface O bonded to H and Si, and to Al of the species", "atoms_like_it_with_itself": 1, "bond_lengths_ang": {"H": [0.96], "Si": [1.75], "species Al": [1.93]}, "height_over_the_clean_face's_outermost_heavy_atom_ang": 0.1, "binding_energy_eV": {"r²SCAN": 538.04, "HSE06": 538.0, "PBEsol": 537.92}, "in_r²SCAN": {"bader_charge_without_and_with_the_hole_e": [-1.5, -1.03], "correction_for_the_hole's_images_already_included_eV": 2.72}}, {"line": "O 1s", "atom": "O6", "which_is": "surface O bonded to H, and to Al of the species", "atoms_like_it_with_itself": 1, "bond_lengths_ang": {"H": [0.96], "species Al": [1.75]}, "height_over_the_clean_face's_outermost_heavy_atom_ang": -0.4, "binding_energy_eV": {"r²SCAN": 535.4, "HSE06": 535.34, "PBEsol": 535.38}, "in_r²SCAN": {"bader_charge_without_and_with_the_hole_e": [-1.44, null], "correction_for_the_hole's_images_already_included_eV": 2.74}}], "agreement_of_the_functionals": {"shifts_whose_sign_they_agree_on": 4, "shifts_whose_sign_they_disagree_on": 0, "their_mean_span": "0.06 eV, or 6% of the shifts' mean size"}, "clean_face's_top_atoms'_binding_energies_in_r²SCAN_eV": ["O bonded to H and Si, 0.0 Å deep: 536.60", "Si bonded to O and 3 Si, 1.5 Å deep: 104.55", "Si bonded to H and 3 Si, 1.5 Å deep: 103.77", "Si bonded to 4 Si, 2.8 Å deep: 103.48"], "structure": {"about": "In Å, with z along the outward normal. The atoms with lines are numbered, and the rest of the species and the slab's nearest atoms follow.", "cell_ang": [[10.872, 0.0, 0.0], [0.0, 10.872, 0.0], [0.0, 0.0, 24.0]], "atoms": ["Al1 0.00 0.00 0.00", "C2 3.64 1.66 -0.62", "C3 0.74 0.33 1.78", "Si4 4.00 1.13 -2.39", "O5 1.08 -1.39 -0.79", "O6 0.35 1.14 -1.28", "H 3.21 0.84 -0.04", "H 2.95 2.51 -0.59", "H 4.57 1.98 -0.14", "H 0.09 0.98 2.36", "H 1.73 0.79 1.79", "H 0.83 -0.60 2.37", "C -1.78 -0.86 -0.07", "H -1.78 -1.73 0.59", "H -2.60 -0.22 0.27", "H -2.04 -1.18 -1.09", "H 1.28 -2.16 -0.25", "H 0.72 2.00 -1.05", "Si 1.35 -1.67 -2.50", "H -2.13 -3.15 -0.62", "Si 2.21 0.21 -3.61", "Si 4.90 2.90 -3.67", "Si 5.69 -0.59 -2.44", "H 8.64 1.89 -0.99", "H 6.04 -0.99 -1.05", "O -1.90 -4.06 -0.85", "O 6.18 4.33 -0.95", "H 11.51 4.46 -1.05", "Si 10.19 3.03 -3.64", "H 3.34 -3.69 -1.07", "Si -0.53 -2.54 -3.63", "Si 8.37 2.17 -2.43", "Si 7.49 0.35 -3.63", "Si 3.03 -3.38 -2.50", "Si -1.46 -4.35 -2.43", "Si 6.21 1.62 -5.14", "Si 3.47 -1.08 -5.13"]}, "run_times": ["the ground state of a slab in VASP, in PBEsol and then r²SCAN, with its answer to a field (97 atoms): 359 s on 16 vCPUs (Intel Xeon).", "the ground state of a slab in VASP, in PBEsol and then r²SCAN and then HSE06 (97 atoms): 856 s on 16 vCPUs (AMD EPYC).", "a core hole of a slab in VASP, in PBEsol and then r²SCAN, 6 runs (97 atoms): 251 to 417 s each on 16 vCPUs (AMD EPYC, Intel Xeon).", "a core hole of a slab in VASP, in PBEsol and then r²SCAN and then HSE06, 6 runs (97 atoms): 332 to 591 s each on 16 vCPUs (AMD EPYC, Intel Xeon)."]}